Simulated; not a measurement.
{"step": "CNH2* → CNH* + H*", "face": "δ-Ni₂Si(100)", "about": "Part of a network of reactions for the thermal atomic layer deposition of Ni2Si on itself. The slab was cut from the crystal at rev-vdW-DF2's lattice (a = 5.016, b = 3.715, c = 7.040 Å), and is 6.9 Å thick, with its lowest 44% of atoms held and Ni outermost. In rev-vdW-DF2 it had the lowest surface energy, by only 1 to 3%, of 57 endings of 9 low-index faces that aren't polar, each in its smallest cell, at chemical potentials midway between those of the film's equilibria with its two neighbouring solids. In rev-vdW-DF2's tests of this slab with Cl, CO and an adatom, a finer k-mesh than the energies' moved an energy of adsorption by up to 0.007 eV (0.5%), a wider cell (where the site was the same) by 0.009 eV (0.7%), and more held layers by 0.07 eV (5.0%), where the percentages are of those energies' mean size. The film is taken to be this form of the crystal, though it may grow in another, or be amorphous.", "method": "Plane-wave PAW DFT in our DFT code. rev-vdW-DF2 made the structures and vibrations, from starts that learned potentials proposed, and r²SCAN+rVV10, optB88-vdW and RPBE are single points on those structures. optB88-vdW is close kin to rev-vdW-DF2, so their agreement shows little, and RPBE has no dispersion, so it binds large fragments too weakly. A star marks what is adsorbed. Each fragment is alone in its cell on a clean face, where a film that grows is crowded and rough. Energies are electronic, with no zero-point energy unless they say so. The slab is Ni48Si24, with its lowest 32 atoms held, in a cell of 1.05 nm² by 25 Å, with a dipole correction. Its k-mesh is 2×2 shifted for structures and 3×3 for energies, which are extrapolated from a Gaussian smearing of 0.2 eV. Each energy had a search for lower electronic states. rev-vdW-DF2's also tested for a magnet, and the other methods have spin only where it found one. Wavenumbers are with the slab held still, so by the reduced mass the stretch of a bond to one of its atoms is too low, by up to about half where that atom is much the lighter. Reactants and products are each at their lowest found, and apart, from runs that aren't among those timed here. Atoms count as bonded within 1.22 times the sum of their covalent radii plus 0.1 Å, and hollows of different stacking aren't told apart.", "search": "The learned potential PET-MAD began 18 scans and 40 guesses with the bonds half made, and refined the lowest, which it also tried at 24 other places. Another learned potential climbed from 32 copies of the lowest tops. DFT tried 4 of the lowest paths, and a lower one may exist. Moves between sites and conformers are taken to be faster than the step. One calculator jumped between all these structures, which is the likely cause of any warning on its trajectory's energy.", "known_errors": ["Against 15 barriers of small molecules on Ru, Rh, Ir and NiAl, derived from measurements (three are those of functionals that match molecular beams, one of them RPBE), the mean absolute error was 0.41 eV (46% of the mean size) in rev-vdW-DF2, 0.50 (55%) in r²SCAN+rVV10, 0.35 (39%) in optB88-vdW and 0.16 (18%) in RPBE. On average rev-vdW-DF2 put the 7 from the gas 0.56 eV (77%) too low, the 5 splittings on the surface 0.29 eV (31%) too low and the 3 recombinations 0.28 eV (22%) too high. In rev-vdW-DF2, 29 differences between them of over 0.2 eV (0.87 on average) were 58% off, and 86% had the right sign. So rev-vdW-DF2 missed our pass mark (0.2 eV and 25%, with differences under 50% off and 85% right in sign). RPBE met it. Trends between faces are barely tested. No measured case had a halogen, a precursor or a large ligand, or was on Mo or a silicide.", "A random 162 steps were searched again on PET-MAD alone, about three times as hard and from another seed. In rev-vdW-DF2 its top was over 0.1 eV lower (about 14% of a typical barrier) in 24, and that much higher in 11. Only 10 of the lower ones were converged saddles that lead to the products, and those were at most 0.5 eV lower.", "As a test of the program alone, VASP made r²SCAN+rVV10 single points on the same structures for 1099 steps of smaller fragments without spin. Its barriers differed from our DFT code's by a mean 0.004 eV (0.6% of their mean size), and by at most 0.03."], "outcome": "The top is a saddle that was converged on DFT's forces, with a negative curvature along its mode. DFT relaxations from its two sides gave the structures before and after it. Those could stop at 0.05 eV/Å, so either may be a shelf and no true minimum.", "top_above_the_reactants_eV": {"rev-vdW-DF2": 1.09, "r²SCAN+rVV10": 1.28, "optB88-vdW": 1.0, "RPBE": 0.95, "range": "0.33 eV, 31% of their mean size (0.28 eV without RPBE)"}, "reaction_energy_eV": {"rev-vdW-DF2": -0.19, "r²SCAN+rVV10": -0.17, "optB88-vdW": -0.23, "RPBE": -0.29, "range": "0.12 eV, 55% of their mean size (0.06 eV without RPBE)", "signs": "agree"}, "rates": {"about": "By transition-state theory, at kT/h over the highest in free energy of the top and the two sides, with no tunnelling, diffusion or count of equivalent paths. Where two fragments meet, a constant is per site, and is to be multiplied by both coverages. The adsorbate's atoms vibrate harmonically on a rigid slab, with imaginary modes and those under 50 cm⁻¹ raised to that, which understates the entropy of what is loosely bound.", "°C": [200, 300, 400], "forward": {"rev-vdW-DF2_zero_point_change_to_the_top_eV": -0.25, "rev-vdW-DF2_prefactor_over_the_top_at_300_°C_per_s": "3.7e+13", "log10_rate_constant_per_s": {"rev-vdW-DF2": [4.4, 6.1, 7.3], "r²SCAN+rVV10": [2.5, 4.5, 6.0], "optB88-vdW": [5.4, 6.9, 8.0], "RPBE": [6.0, 7.4, 8.4], "range": [3.5, 2.9, 2.4], "range_without_RPBE": [2.9, 2.4, 2.0]}}, "backward": {"rev-vdW-DF2_zero_point_change_to_the_top_eV": -0.06, "rev-vdW-DF2_prefactor_over_the_top_at_300_°C_per_s": "1.1e+13", "log10_rate_constant_per_s": {"rev-vdW-DF2": [0.0, 2.3, 3.9], "r²SCAN+rVV10": [-1.8, 0.8, 2.7], "optB88-vdW": [0.5, 2.7, 4.3], "RPBE": [0.4, 2.6, 4.2], "range": [2.3, 1.9, 1.6], "range_without_RPBE": [2.3, 1.9, 1.6]}}}, "in_rev-vdW-DF2": {"apart": {"CNH2*": "C to 3 Ni and 1 Si; N to 1 Ni", "CNH*": "C to 1 Ni; N to 1 Ni", "H*": "H to 2 Ni"}, "along_the_path": {"before": {"eV_against_the_top_on_the_structures_mesh": -0.95, "parting_N2–H4_Å": 1.02, "bonded": "C to 1 Ni and 1 Si"}, "top": {"eV_against_the_top_on_the_structures_mesh": 0.0, "parting_N2–H4_Å": 1.34, "bonded": "C to 1 Ni; H to 1 Ni"}, "after": {"eV_against_the_top_on_the_structures_mesh": -0.91, "parting_N2–H4_Å": 3.58, "bonded": "C to 1 Ni; H to 1 Ni"}}, "at_the_top": {"bonds_to_the_slab_Å": {"C1–Ni(s)": [1.77], "H4–Ni(s)": [1.68]}, "own_bonds_Å": {"C1–N2": 1.24, "N2–H3": 1.02, "N2–H4": 1.34}, "bader_charge_e": -0.11, "bader_charges_e": {"C1": 0.55, "N2": -1.24, "H3": 0.45, "H4": 0.14}, "work_function_eV": {"clean": 4.95, "with_it": 4.4}, "d_band_centre_of_the_bonded_atoms_when_clean_eV": -1.34, "largest_move_of_a_slab_atom_Å": 0.1, "wavenumbers_cm-1": "1062i 80 215 299 347 411 468 587 891 1109 1690 3479", "structure_Å": "C1 0.00 0.00 1.69; N2 -0.83 0.73 2.26; H3 -1.11 0.79 3.24; H4 -1.50 1.55 1.44; Ni(s) 0.63 -0.44 0.10; Ni(s) -2.10 2.17 0.00"}}, "run_times": ["a search for a fragment's poses with the learned potential PET-MAD (76 atoms): 172 s on 16 vCPUs (AMD EPYC).", "a search for a step's saddles with the learned potential PET-MAD (76 atoms): 1,720 s on 16 vCPUs (Intel Xeon).", "rev-vdW-DF2 search for a saddle and its ends in our DFT code, with the learned potential PET-MAD choosing the steps, 2 runs (76 atoms): 362 to 807 s each on 16 vCPUs (AMD EPYC).", "rev-vdW-DF2 relaxation of a slab in our DFT code (72 atoms): 23 s on 16 vCPUs (AMD EPYC).", "rev-vdW-DF2 single point on a slab in our DFT code, with a search for lower electronic states, 3 runs (72 to 76 atoms): 17 to 354 s each on 16 vCPUs (AMD EPYC).", "r²SCAN+rVV10 single point on a slab in our DFT code, with a search for lower electronic states, 2 runs (72 to 76 atoms): 100 to 154 s each on 16 vCPUs (AMD EPYC).", "optB88-vdW single point on a slab in our DFT code, with a search for lower electronic states, 2 runs (72 to 76 atoms): 37 to 53 s each on 16 vCPUs (AMD EPYC).", "RPBE single point on a slab in our DFT code, with a search for lower electronic states, 2 runs (72 to 76 atoms): 30 to 33 s each on 16 vCPUs (AMD EPYC).", "searches for saddles and their ends with a learned potential, and not DFT (76 atoms): 16 s on one shared H100.", "rev-vdW-DF2 force constants of an adsorbate by finite differences in our DFT code (76 atoms): 761 s on 16 vCPUs (Intel Xeon)."]}